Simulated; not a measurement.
{"formula": "Ba5Ca", "space_group": "Cmmm", "property": "orbital make-up of the electronic states", "method": {"name": "r²SCAN, with Löwdin's projections of the states", "program": "our DFT code", "known_error": "In our tests on 61 crystals, our DFT code and VASP agreed within 0.05 eV on a centre and 1 point on a share nine times in ten, but another choice of orbitals often changes a share by 10 to 60% of itself, and typically moves a centre by 0.1 eV, or by 0.3 for an early metal's d and 0.7 for a metal's p."}, "notes": ["Our DFT code projects the states on free atoms' orbitals, made orthogonal by Löwdin's method, and our own script averages over energy, so counts and shares are approximate."], "caution": "Some of these results are doubtful; see the notes after them.", "structure": {"cell": {"a": 7.059, "b": 21.343, "c": 4.944}, "sites": [["Ba", "2a", 0, 0, 0], ["Ba", "4i", 0, 0.3407, 0], ["Ba", "4j", 0, 0.1645, 0.5], ["Ca", "2c", 0.5, 0, 0.5]], "relaxed_in": "r²SCAN", "starting_structure": "a calculated one from the Alexandria database"}, "values": {"filled_shells": null, "shares_at_the_fermi_level_percent": null}, "ground_state": {"method": "r²SCAN", "program": "our DFT code", "energy_above_hull_meV_per_atom": 1, "magnetic_order": "ferromagnetic", "kind_of_order_is_decided_in_this_method": false}, "notes_on_the_results": {"notes": ["A run for this analysis departs from the ground state's: a moment differs by 0.26 μB. So one of the two isn't converged, or they are in different states. For that reason its figures, which follow, don't count as the crystal's values. Filled states per atom, of the shells that this analysis covers, with their centre, and in brackets their mean energies around the 10% and the 90% mark: Ba 5p, 6.0 electrons at −14.66 eV (−14.87 to −14.52). Energies are from the Fermi level, and states are counted down to −17 eV. A shell may have gaps between its marks, and a little weight in a distant band can pull either one far out.", "A run for this analysis departs from the ground state's: a moment differs by 0.26 μB. So one of the two isn't converged, or they are in different states. For that reason its figures, which follow, don't count as the crystal's values. States at the Fermi level, per eV and per atom of each element: Ba 5d 0.856 and Ca 3d 0.483. So the states there are 79% Ba 5d, 9% Ca 3d and 13% in other orbitals. The d shells of Ba and Ca are wide enough to take in part of their neighbours' states, so their shares can be too high. All the states, of both spins, per eV and atom: 0.907 at the Fermi level. Below it they average 1.497 over 0.3 eV and 1.072 over 1.5 eV, and above it 1.423 and 2.128. Within 1.5 eV of the Fermi level, and averaged over about 0.1 eV, that density is highest (3.00) at +0.75 eV. It is lowest (0.50) at the lower end of that range.", "The remaining notes are on the crystal's structure and ground state.", "The magnetic order is undecided, since the lowest states are too close to rank with confidence. DFT often gives a metal weak moments that the real one lacks, so this one's may not be real."]}, "run_times": {"this_property": ["Our DFT code, r²SCAN single point with density of states, 8 runs (6 atoms, 1,300-point k-mesh for the density of states, spin-polarised): from 1.9 min (252 k-points) to 6.2 min (704 k-points) on 16 vCPUs, summing to 35 min.", "Of these, the runs added for the analysis of the shells (methods run: r²SCAN) used 4.0 vCPU-hours.", "Of these, the runs added for the analysis of the Fermi level (methods run: r²SCAN) used 5.3 vCPU-hours.", "A calculation may also rest on runs that weren't added for it."]}}